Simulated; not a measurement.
{"formula": "RbNaAg2Se2", "space_group": "P-3m1", "property": "refractive index and optical absorption", "method": {"name": "r²SCAN+rVV10 by independent particles, moved to HSE06's gap, without excitons, local fields, phonons or spin–orbit coupling", "program": "dft", "known_error": "In our tests on 54 crystals with direct gaps over 1.2 eV, it missed the refractive index measured below the gap by 3% on average, while Abbe numbers were about a quarter too high, and absorption near the edge was often only half the measured."}, "notes": ["The onsets share the error of HSE06's gap. In our tests on 80 compounds of Cu or Ag, HSE06 missed the measured gap by 0.35 eV on average, and was usually too narrow.", "The remaining notes are on the crystal's structure and ground state.", "r²SCAN+rVV10 puts Cu's and Ag's filled d levels too high, so such a compound's gap is typically 0.6 to 1.1 eV too narrow, and can close."], "structure": {"cell": {"a": 4.544, "c": 8.319}, "sites": [["Rb", "1a", 0, 0, 0], ["Na", "1b", 0, 0, 0.5], ["Ag", "2d", "1/3", "2/3", 0.3127], ["Se", "2d", "1/3", "2/3", 0.7159]], "relaxed_in": "r²SCAN+rVV10", "starting_structure": "a calculated one from the Alexandria database"}, "values": {"refractive_index_at_long_wavelengths": 2.55, "electronic_permittivity": 6.51, "refractive_index_at_589_nm": 2.68, "refractive_index_at_589_nm_by_polarisation": {"across c": 2.81, "along c": 2.41}, "birefringence_at_long_wavelengths": 0.481, "birefringence_at_589_nm": 0.398, "abbe_number": null, "onset_of_direct_absorption_at_1_per_μm_eV": 1.04, "onset_above_band_gap_eV": 0.01, "onset_of_direct_absorption_at_10_per_μm_eV": 2.31, "direct_absorption_at_589_nm_per_μm": 8.1, "efficiency_of_an_ideal_solar_cell_0.5_μm_thick_by_direct_absorption_percent": 30.9}, "ground_state": {"method": "r²SCAN+rVV10", "program": "dft", "energy_above_hull_meV_per_atom": 21, "magnetic_order": "none"}, "notes_on_the_results": {"notes": ["Every transition is moved up by 0.50 eV, which makes the least direct gap 1.02 eV, as in HSE06. That is also its band gap.", "The transition across r²SCAN+rVV10's least direct gap, at Γ, is allowed: its Kane energy 2|p|²/m is 4.82 eV, as a mean over polarisations (7.2 across c and 0.00 along c). That is summed over the 2 transitions within about 0.03 eV of the lowest.", "Some polarisation reaches 1 per μm at 1.03 eV, and at 2.10 eV all of them do, a spread of 1.07 eV. By axis, it is first reached at 1.03 eV across c and 2.10 eV along c.", "Up to 8 eV, the mean ε₂, smoothed by 0.1 eV, has peaks of 3.0 at 2.5 eV, 7.5 at 4.9 eV and 7.1 at 6.1 eV.", "Light of 589 nm lies above the direct gap, so the index there is the real part of a complex one, which we haven't tested and which can change fast with the wavelength. The mean index doesn't rise from 656 nm to 486, where it is 2.62 and 2.54, so it has no Abbe number.", "Sunlight (AM1.5G) offers 46.9 mA/cm² above the band gap of 1.02 eV, of which a film 500 nm thick on a mirror, with no reflection at its front, absorbs 45.7. With only the radiative loss of a perfect absorber with that gap, a film's efficiency would be 30.9%."]}, "run_times": {"this_property": ["HSE06 single point with band energies (6 atoms, 144 k-points, bands at 1 k-point): 27 s on 16 vCPUs (Intel Xeon).", "r²SCAN+rVV10 single point with independent-particle optics (6 atoms, 243 k-points, 72 bands, k·p interpolation between the k-points): 31 s on 4 vCPUs (Intel Xeon).", "r²SCAN+rVV10 single point with independent-particle optics (6 atoms, 243 k-points, 1 k-point for the optics, 10 empty bands): 19 s on 4 vCPUs (Intel Xeon).", "Together these used 11 vCPU-minutes."]}}